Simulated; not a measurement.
{"formula": "YAu6In", "space_group": "C2/m", "property": "plasma frequency and Fermi velocity", "method": {"name": "r²SCAN", "program": "The DFT code and BoltzTraP2 26.3.1", "known_error": "In our tests on 28 metals, its plasma frequencies missed the measured ones by 13% in the median and were mostly too high, most of all in the magnets Fe and FeSn, at 1.7 and 2.6 times the measured."}, "notes": ["BoltzTraP2 interpolated the bands from 1014 irreducible k-points. The sums over the Fermi surface are at 300 K, without spin–orbit coupling. The plasma frequency is Drude's, unscreened. All electrons are taken to have one mean free path λ, which isn't calculated. Correlations that make electrons heavier are left out."], "values": {"plasma_frequency_eV": 5.05, "rms_fermi_velocity_1e5_m_per_s": 7.67, "resistivity_times_mean_free_path_1e-16_ohm_m2": 15.7, "lowest_plasma_frequency_eV": 4.29, "highest_plasma_frequency_eV": 5.49, "resistivity_times_mean_free_path_along_best_axis_1e-16_ohm_m2": 13.7, "resistivity_times_mean_free_path_along_worst_axis_1e-16_ohm_m2": 20.6}, "structure": {"cell": {"a": 9.369, "b": 4.406, "c": 8.225, "beta": 115.84}, "sites": [["Y", "2a", 0, 0, 0], ["Au", "4i", 0.2457, 0, 0.3815], ["Au", "4i", 0.2578, 0, 0.8691], ["Au", "4i", 0.4872, 0, 0.2486], ["In", "2c", 0, 0, 0.5]], "relaxed_in": "r²SCAN", "starting_structure": "a calculated one from the Alexandria database"}, "ground_state": {"method": "r²SCAN", "program": "dft", "energy_above_hull_meV_per_atom": 29, "magnetic_order": "none"}, "notes_on_the_results": {"notes": ["The plasma frequency is 5.49 eV along b, 5.30 at 10° from a and 4.29 at 10° from the normal to the ab plane, with a root mean square of 5.05. On their own k-mesh, these sums have 0.32 states per eV and atom at the Fermi level.", "The resistivity times λ is 13.7 × 10⁻¹⁶ Ω m² along b, 14.3 at 13° from a and 20.6 at 13° from the normal to the ab plane, with a harmonic mean of 15.7."]}, "run_times": {"this_property": ["r²SCAN single point with band energies, 5 runs (8 atoms, 375 k-points): from 9 s (bands at 134 k-points) to 25 s (bands at 1,014 k-points) on 16 vCPUs (AMD EPYC), summing to 89 s.", "BoltzTraP2, band interpolation and Boltzmann transport, 3 runs (8 atoms, 5 bands): from 6 s (134 irreducible k-points) to 11 s (1,014 irreducible k-points) on 4 vCPUs (AMD EPYC), summing to 24 s.", "Together these used 25 vCPU-minutes."]}}